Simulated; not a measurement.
{"formula": "TaV5C6", "space_group": "C2/m", "property": "magnetic moments under pressure", "method": {"name": "r²SCAN, from cells of slightly less and more volume with the shape and atoms relaxed, at 0 K", "program": "dft", "known_error": "In our tests of r²SCAN on three strongly magnetic metals, the net moment's fall with pressure was within 12% of the measured one in two of them, but three times too small in YFe₂, and in 29 crystals whose d ln m/d ln V was 1 or more, another meta-GGA found no magnetic order in half, and typically differed by a factor of two in the rest."}, "notes": ["The values leave out spin–orbit coupling."], "caution": "The crystal's structure or ground state is in some doubt; see the notes after the results.", "structure": {"cell": {"a": 5.16, "b": 8.943, "c": 5.154, "beta": 109.47}, "sites": [["Ta", "2a", 0, 0, 0], ["V", "2d", 0, 0.5, 0.5], ["V", "4g", 0, 0.3332, 0], ["V", "4h", 0, 0.1693, 0.5], ["C", "4i", 0.2564, 0, 0.7468], ["C", "8j", 0.2447, 0.3301, 0.7441]], "relaxed_in": "r²SCAN", "starting_structure": "a calculated one from the Alexandria database"}, "values": {"log_moment_slope_with_log_volume": 11.6, "hydrostatic_bulk_modulus_GPa": 303}, "ground_state": {"method": "r²SCAN", "program": "dft", "energy_above_hull_meV_per_atom": 84, "magnetic_order": "antiferromagnetic"}, "notes_on_the_results": {"notes": ["With 2% less and more volume (steps of 0.02 in ln V), and the shape and atoms relaxed, in the same magnetic order, the pressure changes by +6.33 and −5.80 GPa, which is a bulk modulus of 303 GPa. Each 1% of volume changes a by 0.33%, b by 0.35% and c by 0.33%, and the angles too.", "The integral of the spin density's size, which is 0.16 μB per atom, changes by −24.62% when squeezed and by +21.91% when stretched, so d ln m/d ln V is 11.63.", "The remaining notes are on the crystal's structure and ground state.", "DFT often gives a metal weak moments that the real one lacks, so this one's may not be real."]}, "run_times": {"this_property": ["r²SCAN relaxation in a fixed cell, 9 runs (24 atoms, 420 k-points, spin-polarised): from 50 s (1 step) to 2.2 min (4 steps) on 16 vCPUs (AMD EPYC), summing to 14 min."]}}